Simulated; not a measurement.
{"material": "amorphous SiO₂/largely crystalline HfO₂ with an oxide layer of Be, at 3.6×10¹⁴ cations/cm²", "family": "thinner and thicker dipole layers between amorphous silica and largely crystalline hafnia", "design": {"dopant": "Be", "codopant": null, "share": 50, "cations": 4}, "added_cations_1e14_per_cm2": {"Be": 3.63}, "method": "Learned potentials made this structure. NEP89 quenched the two films, and PET-MAD relaxed them, and then, with every mass set to 25 u, melted the middle of the stack at 5000 K, held it at 3200 K for 4.5 ps, cooled it to 1400 K in 9 ps and then to 100 K, and relaxed it. r²SCAN at 500 eV (PAW, Γ point, dipole correction) then relaxed it for up to 12 steps, towards 0.12 eV/Å. Atoms tagged 0 stayed where the potentials put them, and those tagged 2 moved as one body. The undoped stacks' and crystalline oxides' values were calculated beforehand in the DFT code, with the same PAW files. A threshold shift is the vacuum step of a blank, which is the same stack with a layer of HfO₂, less this stack's. The blank's layer has as many cations as this one. What HSE06 adds to the blank is taken from a blank with eight. No cell was tested for whether bonds still join the silica to the hafnia.", "check_against_measurements": "At this dose the method failed its check. With La, Al and Y, mean shifts from the blank were 0.165 V off, where predicting no shift gives 0.166, though the three came out in the measured order. From the stack with no layer, which wasn't the check's zero, they were 0.05 V off. The measured values were interpolated or scaled from other doses, and the other elements and quantities are unchecked at this one. No measured shift was compared for Be.", "limits": "There is no silicon channel, gate metal or fixed charge, and the layer was put at the interface by hand. The potentials have no explicit long-range electrostatics. PET-MAD's energies favour large dipoles more than r²SCAN's do, so it probably exaggerates differences between layers. The slab's free faces can set its gap. The melt's height is fixed by an assumed volume for each oxide, which the added thickness mostly repeats.", "note": "This is one small glass. Its step scatters from glass to glass by 0.6 to 1.2 V, depending on the layer, so only the mean of many is a prediction. A state's shares are as the DFT code divides it among the atoms, and another division would give other shares.", "zero_of_the_shifts": "The blank only adds HfO₂ to HfO₂, which should shift nothing, yet its vacuum step lies 0.21 ± 0.05 V from that of the stack with no layer, for an unknown cause. So the zero of these shifts is unsure by about that much, and those from the blank were mostly more negative than the measured ones.", "threshold_shift_of_all_cells_V": {"mean": 0.007, "standard_error": 0.064, "cells": 128, "mean_from_the_stack_with_no_layer": 0.22}, "r2SCAN": {"vacuum_step_hafnia_less_silica_eV": -1.386, "slab_gap_eV": 4.252, "highest_filled_state_shares": {"O": 0.94, "Si": 0.02, "Hf": 0.03, "Be": 0.02}, "lowest_empty_state_shares": {"O": 0.39, "Si": 0.0, "Hf": 0.61, "Be": 0.0}, "threshold_shift_V": 0.115, "largest_force_left_eV_per_angstrom": 0.116, "dopants": {"Be": {"effective_coordination_number": 3.03, "oxygen_bond_angstrom": 1.546, "share_of_its_oxygens_on_Si": 0.62, "share_of_its_oxygens_on_Hf": 0.54}}, "Si_O_Si_bridges": 40, "oxygens_on_one_Si": 16, "O_O_bonds": 0}, "structure_from_the_learned_potentials": {"cell_angstrom": [10.5, 10.5, 27.0], "elements": "O Si O O O Si Si Si Si O O Si O O O O Si O O O O O O Si O Si O O O O O Si O O O O Si O O Si O O Si O Si Si O O O Si Si Si Si O Si Si O Si O O O Si Si O O O O O O O O O O Hf O O O Hf Hf Hf O O O Hf O O O O Hf Hf Hf Hf O Hf Hf O O O O O Hf Hf O O O Hf Hf Hf O O O O O O O Hf O O O O O O O Hf O O Hf Hf Hf O O Hf O O O O Hf O O O O O O Hf O Be Be O Be Be O O", "tags": "10011101111111000001100011010111011110101011100001010001110100000111000122221112212121111111212211222121222122221112111221121212211122112211221211111111", "positions_angstrom": [[1.927, 4.443, 17.935], [4.524, 10.298, 5.791], [1.972, 4.996, 6.337], [3.629, 10.252, 10.117], [3.407, 5.806, 10.628], [0.466, 3.341, 11.22], [3.104, 3.962, 6.907], [10.038, 6.165, 11.962], [6.315, 7.604, 10.317], [0.712, 9.176, 10.023], [0.177, 3.58, 16.211], [8.237, 8.366, 12.457], [4.287, 9.936, 12.857], [7.516, 3.197, 10.278], [4.598, 0.019, 7.429], [3.506, 0.895, 5.128], [0.924, 6.164, 6.802], [7.426, 4.479, 6.184], [9.435, 8.549, 8.501], [3.395, 6.338, 13.317], [6.941, 6.091, 9.883], [1.912, 10.171, 6.733], [0.801, 6.593, 8.371], [9.848, 1.529, 6.135], [9.997, 6.847, 10.49], [5.428, 2.753, 17.173], [3.828, 8.836, 5.567], [8.626, 1.376, 11.912], [4.62, 3.964, 6.24], [3.649, 2.019, 12.915], [4.376, 3.412, 10.761], [0.105, 7.791, 9.359], [3.237, 8.404, 8.086], [8.606, 5.158, 16.132], [2.208, 3.919, 14.017], [2.901, 8.113, 11.653], [3.219, 9.734, 11.66], [7.57, 10.186, 7.384], [4.792, 4.285, 13.285], [2.565, 8.672, 6.611], [5.916, 0.23, 15.36], [9.697, 3.078, 6.542], [4.833, 2.954, 12.293], [7.539, 8.43, 10.963], [3.521, 4.87, 14.094], [2.15, 1.126, 6.011], [9.974, 0.565, 7.448], [9.91, 5.659, 6.418], [6.497, 2.114, 6.771], [3.245, 4.335, 10.0], [7.138, 0.727, 6.201], [8.559, 1.958, 10.423], [8.919, 4.444, 6.89], [8.658, 4.427, 8.508], [4.135, 9.626, 8.714], [7.301, 4.581, 9.374], [5.461, 8.583, 9.289], [3.852, 6.809, 11.773], [6.092, 4.233, 8.386], [10.131, 2.375, 10.148], [2.488, 2.455, 6.907], [8.942, 10.105, 8.266], [6.124, 3.7, 6.843], [1.508, 7.546, 6.128], [8.492, 1.073, 5.356], [5.38, 7.195, 11.602], [8.626, 0.47, 9.636], [8.728, 6.806, 12.717], [3.309, 4.565, 8.372], [6.03, 0.002, 5.255], [0.724, 1.404, 5.278], [1.764, 3.826, 10.386], [3.608, 2.755, 20.054], [5.358, 3.872, 20.336], [0.111, 5.282, 19.854], [5.351, 5.242, 21.804], [9.592, 9.287, 12.388], [6.973, 10.35, 17.597], [7.251, 5.292, 17.673], [7.111, 1.289, 21.445], [7.108, 0.032, 19.863], [2.16, 1.534, 14.769], [1.857, 10.492, 21.817], [4.095, 0.574, 14.449], [7.105, 8.006, 20.046], [5.28, 9.46, 18.202], [2.963, 7.3, 17.33], [0.029, 9.546, 16.353], [0.065, 0.082, 11.389], [3.608, 0.334, 17.794], [10.409, 5.184, 17.591], [2.116, 3.09, 16.05], [3.596, 5.282, 19.854], [8.686, 3.027, 15.981], [8.862, 3.87, 20.338], [8.855, 5.245, 21.805], [7.265, 8.935, 13.569], [5.644, 1.4, 18.013], [8.863, 10.493, 21.815], [5.358, 10.493, 21.818], [5.356, 9.123, 20.345], [3.812, 5.678, 17.682], [3.605, 0.031, 19.861], [8.298, 2.392, 14.281], [0.11, 2.755, 20.056], [3.602, 6.534, 21.439], [1.858, 3.873, 20.342], [0.099, 0.425, 17.795], [0.11, 0.033, 19.857], [0.104, 8.007, 20.049], [5.362, 2.435, 21.865], [1.85, 7.686, 21.869], [8.876, 3.933, 18.282], [5.658, 6.36, 17.377], [1.888, 9.611, 18.228], [3.609, 1.286, 21.445], [8.745, 6.647, 18.137], [0.361, 6.916, 16.598], [6.196, 2.191, 12.518], [1.861, 2.435, 21.872], [5.356, 7.683, 21.867], [0.874, 6.447, 12.733], [7.455, 8.922, 16.168], [7.103, 6.536, 21.434], [8.816, 1.281, 17.162], [7.101, 5.281, 19.85], [1.845, 8.485, 16.261], [8.856, 9.123, 20.341], [0.11, 1.284, 21.445], [1.964, 8.298, 14.397], [3.363, 9.97, 16.039], [9.139, 8.047, 16.791], [7.112, 2.756, 20.051], [8.852, 7.685, 21.866], [8.832, 9.414, 18.265], [1.772, 1.563, 17.529], [1.854, 9.123, 20.342], [3.604, 8.006, 20.055], [1.859, 10.44, 12.096], [4.104, 2.238, 16.357], [1.855, 5.243, 21.816], [8.859, 2.436, 21.872], [5.141, 3.958, 18.23], [0.104, 6.537, 21.439], [3.607, 4.887, 15.741], [2.09, 2.361, 13.361], [6.822, 9.533, 14.849], [0.867, 2.254, 12.339], [7.646, 1.98, 12.987], [1.908, 7.327, 13.298], [6.699, 3.408, 16.457], [9.974, 4.537, 11.688]]}, "structure_after_r2SCAN": {"cell_angstrom": [10.5, 10.5, 27.0], "elements": "O Si O O O Si Si Si Si O O Si O O O O Si O O O O O O Si O Si O O O O O Si O O O O Si O O Si O O Si O Si Si O O O Si Si Si Si O Si Si O Si O O O Si Si O O O O O O O O O O Hf O O O Hf Hf Hf O O O Hf O O O O Hf Hf Hf Hf O Hf Hf O O O O O Hf Hf O O O Hf Hf Hf O O O O O O O Hf O O O O O O O Hf O O Hf Hf Hf O O Hf O O O O Hf O O O O O O Hf O Be Be O Be Be O O", "tags": "10011101111111000001100011010111011110101011100001010001110100000111000122221112212121111111212211222121222122221112111221121212211122112211221211111111", "positions_angstrom": [[1.799, 4.59, 17.783], [4.524, 10.298, 5.791], [1.972, 4.996, 6.337], [3.597, 10.301, 10.077], [3.4, 5.83, 10.593], [0.414, 3.38, 11.163], [3.104, 3.962, 6.907], [10.0, 6.188, 11.948], [6.313, 7.621, 10.281], [0.709, 9.191, 10.014], [0.063, 3.756, 16.031], [8.21, 8.398, 12.395], [4.283, 9.968, 12.768], [7.496, 3.218, 10.28], [4.598, 0.019, 7.429], [3.506, 0.895, 5.128], [0.924, 6.164, 6.802], [7.426, 4.479, 6.184], [9.435, 8.549, 8.501], [3.363, 6.408, 13.241], [6.939, 6.113, 9.849], [1.912, 10.171, 6.733], [0.801, 6.593, 8.371], [9.848, 1.529, 6.135], [9.996, 6.862, 10.478], [5.324, 2.918, 16.994], [3.828, 8.836, 5.567], [8.598, 1.391, 11.873], [4.62, 3.964, 6.24], [3.574, 2.063, 12.802], [4.353, 3.422, 10.689], [0.112, 7.801, 9.35], [3.237, 8.404, 8.086], [8.5, 5.353, 15.967], [2.141, 3.988, 13.843], [2.886, 8.145, 11.552], [3.184, 9.763, 11.602], [7.57, 10.186, 7.384], [4.734, 4.319, 13.192], [2.565, 8.672, 6.611], [5.834, 0.34, 15.221], [9.697, 3.078, 6.542], [4.785, 2.978, 12.218], [7.544, 8.458, 10.892], [3.455, 4.925, 13.969], [2.15, 1.126, 6.011], [9.974, 0.565, 7.448], [9.91, 5.659, 6.418], [6.497, 2.114, 6.771], [3.214, 4.361, 9.979], [7.138, 0.727, 6.201], [8.54, 1.974, 10.386], [8.919, 4.444, 6.89], [8.658, 4.427, 8.508], [4.135, 9.626, 8.714], [7.298, 4.595, 9.366], [5.444, 8.605, 9.281], [3.849, 6.857, 11.708], [6.092, 4.233, 8.386], [10.085, 2.437, 10.076], [2.488, 2.455, 6.907], [8.942, 10.105, 8.266], [6.124, 3.7, 6.843], [1.508, 7.546, 6.128], [8.492, 1.073, 5.356], [5.386, 7.214, 11.572], [8.631, 0.477, 9.626], [8.673, 6.834, 12.672], [3.309, 4.565, 8.372], [6.03, 0.002, 5.255], [0.724, 1.404, 5.278], [1.725, 3.88, 10.365], [3.484, 2.943, 19.871], [5.234, 4.06, 20.153], [-0.013, 5.47, 19.671], [5.227, 5.431, 21.622], [9.581, 9.295, 12.362], [6.859, 10.509, 17.419], [7.131, 5.49, 17.493], [6.987, 1.477, 21.262], [6.985, 0.22, 19.68], [2.054, 1.623, 14.659], [1.733, 10.68, 21.634], [4.009, 0.643, 14.322], [6.981, 8.194, 19.863], [5.161, 9.643, 18.03], [2.786, 7.425, 17.194], [-0.078, 9.704, 16.154], [0.046, 0.099, 11.369], [3.492, 0.503, 17.628], [10.293, 5.362, 17.412], [1.987, 3.212, 15.908], [3.472, 5.471, 19.671], [8.577, 3.207, 15.837], [8.738, 4.058, 20.156], [8.731, 5.433, 21.623], [7.21, 8.994, 13.466], [5.575, 1.58, 17.839], [8.739, 10.681, 21.632], [5.234, 10.681, 21.636], [5.232, 9.311, 20.163], [3.685, 5.83, 17.52], [3.481, 0.219, 19.679], [8.239, 2.49, 14.164], [-0.014, 2.944, 19.873], [3.478, 6.722, 21.256], [1.735, 4.061, 20.159], [-0.03, 0.57, 17.611], [-0.014, 0.221, 19.675], [-0.02, 8.195, 19.866], [5.238, 2.624, 21.682], [1.727, 7.874, 21.686], [8.747, 4.114, 18.096], [5.517, 6.526, 17.201], [1.762, 9.778, 18.048], [3.486, 1.474, 21.262], [8.634, 6.83, 17.978], [0.24, 7.074, 16.4], [6.129, 2.194, 12.461], [1.737, 2.623, 21.689], [5.232, 7.871, 21.684], [0.824, 6.467, 12.741], [7.328, 9.035, 16.031], [6.979, 6.724, 21.252], [8.706, 1.458, 16.998], [6.977, 5.47, 19.667], [1.728, 8.63, 16.092], [8.732, 9.312, 20.159], [-0.014, 1.472, 21.263], [1.935, 8.429, 14.235], [3.269, 10.081, 15.908], [9.032, 8.205, 16.615], [6.988, 2.944, 19.868], [8.728, 7.873, 21.683], [8.739, 9.591, 18.082], [1.647, 1.725, 17.377], [1.73, 9.312, 20.159], [3.48, 8.194, 19.872], [1.834, 10.455, 12.089], [3.995, 2.364, 16.208], [1.731, 5.432, 21.633], [8.736, 2.624, 21.689], [5.019, 4.114, 18.053], [-0.02, 6.725, 21.256], [3.493, 4.971, 15.61], [2.029, 2.411, 13.26], [6.713, 9.62, 14.714], [0.809, 2.263, 12.252], [7.587, 2.012, 12.903], [1.876, 7.385, 13.209], [6.577, 3.594, 16.264], [9.925, 4.561, 11.674]]}, "run_times": ["melt and quench of 2 cells with the learned potential PET-MAD, 64 runs (152 atoms): 2,042 to 4,110 s each on 4 vCPUs (AMD EPYC, Intel Xeon).", "r²SCAN relaxation, 128 runs (152 atoms): 95 to 919 s each on 16 vCPUs (AMD EPYC, Intel Xeon).", "HSE06 single point, 4 runs (152 atoms): 384 to 696 s each on 16 vCPUs (AMD EPYC, Intel Xeon)."]}